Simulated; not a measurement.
{"property": "capture of carriers at a defect's level", "host": "4H-SiC", "formula": "SiC", "space_group": "P6_3mc", "defect": "S on a site of C next to S on a site of C", "symbol": "S_C–S_C", "level": "(+3/+2)", "lies_on": "the hexagonal site of C and the quasi-cubic site of C", "series": ["Capture at the levels of S_C–S_C in 4H-SiC", "Capture at the (+3/+2) level of S_C in 4H-SiC, alone and with a neighbouring defect"], "method": "Every value is calculated by DFT, and not measured, in our plane-wave PAW DFT code. Each is under its method's name: the screened hybrid HSE06; DD-r²SCAN, which is r²SCAN with a share of 1/ε∞ = 0.151 of unscreened exact exchange; the middle-range hybrid HISS; or plain r²SCAN, whose gap is too narrow. The cell has 160 sites, on r²SCAN's lattice, with a shifted 2×2×2 k-mesh and smooth cutoffs centred on 390 eV (HSE06, DD-r²SCAN, HISS and r²SCAN). Each charge's start came from a search of many sites, shapes and spins in r²SCAN and HSE06, on an earlier build. HSE06 relaxed those starts. To find two states that a downhill path joins, one charge's structure is then given the other charge and relaxed. Each method relaxed both states at those spins, and followed each along the line through the minima, with closed shells kept unpolarised. Lower electronic states were searched for at both minima's structures, and not at the other points. The points take a looser SCF tolerance than the default, which moved a test's energy by under 0.2 meV. Where the carrier leaves its orbital on the defect, the difference of the two curves is extended as a straight line. Levels have Kumagai and Oba's correction (Phys. Rev. B 89, 195205), and count from that method's own band edges. The ions beyond the cell are added, as a second vibration that a point charge displaces, to the relaxation energies, Huang–Rhys factors, light, barriers and cross-sections. Cross-sections follow Alkauskas, Yan and Van de Walle (Phys. Rev. B 90, 075202), on each method's anharmonic curves. All take HSE06's electron–phonon coupling with the bands within 26 meV of the edge, uncorrected for the cell's charge, and a point charge's Sommerfeld factor at HSE06's harmonic mean mass. That analysis is by our own code. There is no spin–orbit coupling, dispersion term, vibrational entropy or narrowing of the gap by vibrations.", "lab_check": {"result": "This kind missed most of the marks that were set before it was compared with measurements. Only its levels passed. The figures are HSE06's, mostly for Si, Ge and GaN, and no gate oxide or silicon nitride was checked.", "levels": "Passed in HSE06 and DD-r²SCAN, and missed in the other two. 55 of 57 were found, and missed by 0.13 eV on average (10% of the gap), and by up to 0.67. DD-r²SCAN's missed by 0.13, HISS's by 0.18 and r²SCAN's by 0.28. Differences within a host missed by 0.14 eV, which is 90% of their mean size, though those over 0.2 eV had the right sign in 93% of pairs. The only three in oxides (Ga₂O₃ and ZnO) were all about 0.4 eV too shallow (34 to 71% of their depth). HSE06's gaps of GaN and AlN are 8% too narrow, and the other hybrids' 5 to 16% too wide. Oxides' gaps may be further off.", "relaxation_energies": "Missed. 20 were too large by 0.17 eV on average (53% of the measured mean), as an offset and not a factor, and the other hybrids' were larger still. In GaN about 0.07 eV of that comes from how the measured ones are defined. Changes within a host were good to 28%, and those over 0.1 eV had the right sign in 96% of pairs. Ten phonon energies were 37% too low, largely as they leave out the ions beyond the cell.", "light": "Missed. All 16 energies were too low, by 0.45 eV on average (17%; DD-r²SCAN's missed by 12% and HISS's by 11%) and by up to 1.3 in ZnO, though changes over 0.2 eV within a host all had the right sign. Ten widths in GaN were within 11% on average, but their order was unreliable.", "cross_sections": "Missed badly. 30 of 44 got a value. The 16 that release under three times their relaxation energy were off by a median factor of 10, and by up to 10⁵. The other 14 were off by a median factor of about 6,000, and by up to 10¹⁰ or more, nearly all too low, as were all 7 at attractive centres.", "barriers": "Missed. The cross-sections' own had a value for only 11, which missed by 0.02 eV on average, or as much as their size. Of the 16 classical barriers on the curves, 8 were under 0.1 eV, and the rest were 0.12 to 2.3 eV. So a high barrier or a small cross-section here doesn't show that the real capture is slow."}, "known_error": "A random sample, of 69 levels of 25 defects, was repeated in HSE06 in a cell about twice as large, at one k-point. In gaps over 2 eV the levels moved by 0.3% of the gap on average, the relaxation energies by 1.5% of their mean and the barriers by 5% of theirs. In narrower gaps those were 1.3%, 7% and 27%, the last mostly in a few cases. Cross-sections typically moved under twofold, but at worst by over 10⁵ (in Ge). By the later, fuller set of those repeats, about one in nine distances between the minima, and one in seven Huang–Rhys factors, moved by 10% or more. Searching 26 crossings in all coordinates changed their barriers by about 20% of their mean, and lowered 5 by over 0.1 eV. In a small cell, VASP's HSE06 repeated 172 sums of the two relaxation energies to 0.3% of their mean in the wider gaps, and to 0.5% in the narrower. In one more it ended in another electronic state, and was 55% higher. A barrier that rests on an extended curve is rough. Searching 61 defects again, with three times the random moves, found a lower state at 7 of their 183 stable charges (4%).", "definitions": "Q is the mass-weighted distance along the straight line from the higher charge's minimum (x = 0) to the lower's (x = 1). A charge's relaxation energy is its energy at the other's structure above its own minimum. Its phonon energy is from the cell's curvature along Q about that minimum, and its Huang–Rhys factor counts the phonons in its relaxation. A barrier on the curves is the least classical energy at which the two states meet, with the carrier at its band's edge. Tunnelling or a crossing off the line can make a real activation energy far lower, and a repulsive centre's field adds to it. Marcus's is (released − λ)²/4λ, for the mean relaxation energy λ, where the two are within twofold. A capture is inverted if it releases more than the final charge's relaxation energy. Light's energies are vertical ones, between the level and that band's edge. They're given where they lie in the gap and both charges keep the carrier on the defect, and don't show that it glows. A width is at half height, for a Gaussian. It takes one vibration along the line for all those in the cell, and so is narrower than they would give wherever soft and stiff ones both take part. A cross-section is for direct capture by many phonons alone, into one final structure, and is the coefficient over √(3kT/m), with the density-of-states mass. It leaves out capture through excited or hydrogen-like states, other vibrations, Auger capture and light, so a real one can be far larger. The carrier is taken to be in its band, though many oxides trap holes by themselves. A host's atom between the sites, with an empty site beside it, has sometimes just swung aside by about 1 Å, with its bonds whole. A small v is a vacancy.", "band_gap_eV": {"HSE06": 3.14, "DD-r²SCAN": 3.5, "HISS": 3.68, "r²SCAN": 2.61}, "level_above_valence_band_eV": {"HSE06": 1.89, "DD-r²SCAN": 2.08, "HISS": 2.29, "r²SCAN": 1.5}, "distance_between_the_minima_u½Å": {"HSE06": 1.5, "DD-r²SCAN": 1.43, "HISS": 1.5, "r²SCAN": 1.42}, "longest_move_of_an_atom_Å": {"HSE06": 0.26, "DD-r²SCAN": 0.24, "HISS": 0.25, "r²SCAN": 0.24}, "part_of_each_relaxation_energy_from_ions_beyond_the_cell_eV": 0.09, "states": [{"charge": 3, "net_spin_μB": 1, "structure_in_HSE06": "One S lies on a 4-fold site of C, with 4 Si at 2.18 to 2.31 Å. One S lies on a 4-fold site of C, with 4 Si at 2.11 to 2.19 Å. Those two atoms are 3.08 Å apart.", "relaxation_energy_eV": {"HSE06": 0.54, "DD-r²SCAN": 0.57, "HISS": 0.63, "r²SCAN": 0.51}, "phonon_energy_meV": {"HSE06": 39, "DD-r²SCAN": 43, "HISS": 43, "r²SCAN": 40}, "Huang_Rhys_factor": {"HSE06": 12.0, "DD-r²SCAN": 12.0, "HISS": 13.0, "r²SCAN": 11.0}}, {"charge": 2, "net_spin_μB": 0, "structure_in_HSE06": "One S lies on a 4-fold site of C, with 4 Si at 2.16 to 2.54 Å. One S lies on a 4-fold site of C, with 4 Si at 2.11 to 2.18 Å. Those two atoms are 3.05 Å apart. Of the host's other atoms, these have drawn together: Si–Si from 3.08 to 2.43 Å and Si–Si from 3.08 to 2.45 Å.", "relaxation_energy_eV": {"HSE06": 0.41, "DD-r²SCAN": 0.45, "HISS": 0.5, "r²SCAN": 0.36}, "phonon_energy_meV": {"HSE06": 43, "DD-r²SCAN": 45, "HISS": 47, "r²SCAN": 41}, "Huang_Rhys_factor": {"HSE06": 8.3, "DD-r²SCAN": 8.6, "HISS": 9.4, "r²SCAN": 7.3}}], "electron_capture": {"reaction": "S_C–S_C(+3) + e⁻ → S_C–S_C(+2)", "centre": "attractive", "energy_released_eV": {"HSE06": 1.25, "DD-r²SCAN": 1.42, "HISS": 1.39, "r²SCAN": 1.11}, "barrier_on_the_curves_eV": {"HSE06": "not found, as the level stops moving", "DD-r²SCAN": "not found, as the level stops moving", "HISS": "not found, as the level stops moving", "r²SCAN": "not found, as the level stops moving"}, "Marcus's_barrier_eV": {"HSE06": 0.31, "DD-r²SCAN": 0.41, "HISS": 0.3, "r²SCAN": 0.26}, "emitted_light_eV": {"HSE06": 0.84, "DD-r²SCAN": 0.97, "HISS": 0.89, "r²SCAN": 0.75}, "its_width_at_0_K_eV": {"HSE06": 0.31, "DD-r²SCAN": 0.32, "HISS": 0.33, "r²SCAN": 0.29}, "absorbed_light_that_frees_the_carrier_eV": {"HSE06": 1.79, "DD-r²SCAN": 1.99, "HISS": 2.02, "r²SCAN": 1.62}, "no_cross_section": "The curves give none."}, "hole_capture": {"reaction": "S_C–S_C(+2) + h⁺ → S_C–S_C(+3)", "centre": "repulsive", "energy_released_eV": {"HSE06": 1.89, "DD-r²SCAN": 2.08, "HISS": 2.29, "r²SCAN": 1.5}, "Marcus's_barrier_eV": {"HSE06": 1.05, "DD-r²SCAN": 1.22, "HISS": 1.33, "r²SCAN": 0.65}, "emitted_light_eV": {"HSE06": 1.35, "DD-r²SCAN": 1.51, "HISS": 1.66, "r²SCAN": 0.99}, "its_width_at_0_K_eV": {"HSE06": 0.42, "DD-r²SCAN": 0.43, "HISS": 0.45, "r²SCAN": 0.41}, "absorbed_light_that_frees_the_carrier_eV": {"HSE06": 2.3, "DD-r²SCAN": 2.53, "HISS": 2.79, "r²SCAN": 1.86}, "doubts_on_the_cross_section": "In HSE06 the capture releases over three times its relaxation energy, where one vibration gives far too little, and other routes usually take over. A point charge overstates the repulsion of so heavy or weakly screened a carrier.", "direct_multiphonon_cross_section_at_300_K_cm²": {"HSE06": "under 1e-24", "DD-r²SCAN": "under 1e-24", "HISS": "under 1e-24", "r²SCAN": 2.4e-24}, "in_HSE06": {"coupling_eV_per_u½Å": 0.0079, "coupling_taken_at": "S_C–S_C(+3)", "Sommerfeld_factor_at_300_K": 2.2e-05}}, "agreement_between_methods": {"the_level_lies": {"in the gap's upper half": "HSE06, DD-r²SCAN, HISS and r²SCAN"}, "the_electron's_capture_is": {"inverted": "HSE06, DD-r²SCAN, HISS and r²SCAN"}, "the_hole's_capture_is": {"inverted": "HSE06, DD-r²SCAN, HISS and r²SCAN"}, "range_of_λ_among_the_hybrids_as_percent_of_its_mean": 17}, "atoms_in_HSE06": {"orbital_that_takes_the_carrier": "By Löwdin's projections at x = 0.5 and one k-point, which can make like atoms differ, it has 32% on Si1 (mostly p) and 6% on Si4 (mostly p), and 14% on the half of the atoms that is furthest from the defect.", "bonds_and_near_distances_that_change_most_Å_from_+3_to_+2": ["Si1–Si9 2.664 → 2.427", "Si1–S1 2.309 → 2.544", "Si1–Si10 2.676 → 2.445", "Si9–C4 1.874 → 1.906", "Si10–C5 1.872 → 1.903", "C1–Si8 1.879 → 1.853"], "columns": "atom | place at x = 0, in Å from the defect's middle | move to x = 1, in Å | moments at x = 0 and 1, in μB | Bader charges likewise", "nearest_atoms": ["S1 | 0.00 -0.86 -1.28 | 0.00 0.02 0.01 | 0.03 0.00 | -1.59 -1.56", "S2 | 0.00 0.86 1.28 | 0.00 -0.01 -0.01 | 0.09 0.00 | -1.71 -1.73", "Si1 | 0.00 1.39 -0.76 | 0.00 0.24 0.08 | 0.23 0.00 | 2.51 2.00", "Si2 | -1.78 1.89 1.99 | 0.01 -0.01 -0.01 | 0.01 0.00 | 2.85 2.84", "Si3 | 1.75 -1.93 -0.55 | -0.02 0.00 -0.01 | 0.01 0.00 | 2.85 2.85", "Si4 | 0.00 -1.21 2.00 | 0.00 0.01 0.00 | 0.04 0.00 | 2.83 2.81", "Si5 | -1.76 -1.93 -0.56 | 0.03 0.00 -0.01 | 0.01 0.00 | 2.85 2.85", "Si6 | 1.79 1.89 1.99 | -0.01 -0.01 -0.01 | 0.01 0.00 | 2.85 2.85", "Si7 | 0.00 -0.91 -3.48 | 0.00 -0.01 0.04 | 0.01 0.00 | 2.86 2.86", "C1 | -1.65 1.80 -1.34 | -0.02 -0.02 -0.02 | 0.04 0.00 | -2.90 -2.92", "C2 | 1.65 1.80 -1.34 | 0.02 -0.01 -0.02 | 0.04 0.00 | -2.89 -2.92", "Si8 | -1.57 1.77 -3.22 | 0.00 -0.01 0.01 | 0.01 0.00 | 2.89 2.89", "Si9 | -1.55 3.56 -0.64 | 0.04 -0.02 0.01 | 0.06 0.00 | 2.85 2.81", "Si10 | 1.55 3.57 -0.64 | -0.04 -0.01 0.01 | 0.06 0.00 | 2.85 2.82", "C5 | 3.09 4.44 -1.26 | -0.01 0.00 0.01 | 0.01 0.00 | -2.86 -2.85"]}, "curves_in_HSE06": {"columns": "x | Q in u½Å | the cell's energy in eV above its own minimum, of S_C–S_C(+3) | of S_C–S_C(+2). Brackets mark a point that the curve leaves out, as one charge's electrons are changing their state there or before it, and a dash one that wasn't obtained.", "points": ["-2.22 | -3.33 | 2.684 | –", "-1.87 | -2.81 | 1.612 | –", "-1.22 | -1.83 | 0.591 | (1.056)", "-0.57 | -0.86 | 0.133 | (0.634)", "0.00 | 0.00 | 0.000 | 0.321", "0.25 | 0.38 | 0.026 | 0.201", "0.50 | 0.75 | 0.108 | 0.099", "0.75 | 1.13 | 0.249 | 0.028", "1.00 | 1.50 | 0.456 | 0.000", "1.58 | 2.37 | 1.237 | 0.202", "1.97 | 2.95 | 2.052 | 0.640", "2.37 | 3.55 | 3.191 | 1.432", "2.76 | 4.15 | 4.674 | 2.630"]}, "host_crystal": {"primitive_cell_Å": ["3.0779 0.0000 0.0000", "-1.5390 2.6655 0.0000", "0.0000 0.0000 10.0772"], "supercell_matrix": [[0, 4, 0], [2, -1, -1], [-5, -2, 0]], "nearest_image_Å": 12.3, "means_over_directions_in_r²SCAN": {"optical_permittivity": 6.64, "static_permittivity": 10.0, "mean_longitudinal_optical_phonon_meV": 121}, "masses_of_one_band_and_valley_in_HSE06": {"electron": {"density_of_states": 0.35, "harmonic_mean": 0.34}, "hole": {"density_of_states": 1.6, "harmonic_mean": 0.68}}}, "notes_on_the_results": {"notes_with_values_in_HSE06_unless_they_name_another_method": ["In the search for starts this pair at +3 and +2 lay above its separated parts at every Fermi level, so there it isn't bound, and would last only while they can't move.", "In HSE06, DD-r²SCAN, HISS and r²SCAN the level stops moving along the line before it reaches the conduction band. An excited state, which an extended curve may follow, or other motions could still take it there, so this doesn't show that electrons are captured slowly."]}, "run_times": ["HSE06 relaxation and search for lower electronic states in our DFT code, 3 runs (160 atoms): 21 to 28 s each on one H100.", "HSE06 in our DFT code: both charges' relaxations, the points of both curves, and the searches for lower electronic states (160 atoms): 184 s on one H100.", "HSE06 relaxation of the perfect supercell, and band edges in the primitive cell, in our DFT code (160 atoms): 12 s on one H200.", "HSE06 electron–phonon couplings with the band edges in our DFT code (160 atoms): 137 s on one H100.", "DD-r²SCAN in our DFT code: both charges' relaxations, the points of both curves, and the searches for lower electronic states (160 atoms): 226 s on one H100.", "DD-r²SCAN relaxation of the perfect supercell, and band edges in the primitive cell, in our DFT code (160 atoms): 15 s on one H100.", "HISS in our DFT code: both charges' relaxations, the points of both curves, and the searches for lower electronic states (160 atoms): 201 s on one H100.", "HISS relaxation of the perfect supercell, and band edges in the primitive cell, in our DFT code (160 atoms): 33 s on one H200.", "r²SCAN in our DFT code: both charges' relaxations, the points of both curves, and the searches for lower electronic states (160 atoms): 1,168 s on 32 vCPUs (AMD EPYC 9755).", "r²SCAN relaxation of the perfect supercell, and band edges in the primitive cell, in our DFT code (160 atoms): 17 s on 32 vCPUs (AMD EPYC)."]}